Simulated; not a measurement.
{"formula": "C20H12FeN8Pd", "space_group": "P-1", "property": "band gap under pressure", "method": {"name": "r²SCAN+rVV10, from cells of slightly less and more volume with the shape and atoms relaxed, at 0 K", "program": "dft", "known_error": "In our tests of r²SCAN on nine mostly stiff crystals without moments, the gap's dE/d ln V was on average 1.0 eV from the measured one and its dE/dP 7 meV per GPa, though a soft crystal's error per GPa can be many times that."}, "notes": ["Its molecules, chains or layers are only weakly bound to one another, so the modulus, and any slope per GPa, is rough.", "The remaining notes are on the crystal's structure and ground state.", "The gap in r²SCAN+rVV10 is typically 20 to 30% too narrow, by our tests."], "caution": "Some of these results are doubtful; see the notes after them.", "structure": {"cell": {"a": 7.04, "b": 7.081, "c": 9.925, "alpha": 72.32, "beta": 74.01, "gamma": 89.84}, "sites": [["Fe", "1a", 0, 0, 0], ["Pd", "1e", 0.5, 0.5, 0], ["C", "2i", 0.0746, 0.6148, 0.7114], ["C", "2i", 0.0611, 0.2381, 0.4896], ["C", "2i", 0.086, 0.3198, 0.3375], ["C", "2i", 0.1284, 0.7802, 0.4085], ["C", "2i", 0.1398, 0.8604, 0.258], ["C", "2i", 0.2171, 0.172, 0.5513], ["C", "2i", 0.2635, 0.6322, 0.6097], ["C", "2i", 0.2926, 0.7155, 0.4601], ["C", "2i", 0.3072, 0.7011, 0.9725], ["C", "2i", 0.3213, 0.3073, 0.9737], ["N", "2i", 0.0172, 0.0917, 0.7893], ["N", "2i", 0.1892, 0.8155, 0.9712], ["N", "2i", 0.1995, 0.1064, 0.6927], ["N", "2i", 0.2049, 0.1936, 0.9716], ["H", "2i", 0.0568, 0.5495, 0.8285], ["H", "2i", 0.232, 0.3323, 0.2598], ["H", "2i", 0.2808, 0.8824, 0.1738], ["H", "2i", 0.3655, 0.1752, 0.4794], ["H", "2i", 0.3865, 0.5778, 0.6524], ["H", "2i", 0.4381, 0.7327, 0.3809]], "relaxed_in": "r²SCAN+rVV10", "starting_structure": "a measured one from the Crystallography Open Database"}, "values": {"gap_slope_with_pressure_meV_per_GPa": null, "gap_slope_with_log_volume_eV": null, "least_direct_gap_slope_with_log_volume_eV": null, "hydrostatic_bulk_modulus_GPa": 16.6}, "ground_state": {"method": "r²SCAN+rVV10", "program": "dft", "energy_above_hull_meV_per_atom": 264, "band_gap_eV": 1.67, "magnetic_order": "none"}, "notes_on_the_results": {"notes": ["With 2% less and more volume (steps of 0.02 in ln V), and the shape and atoms relaxed, the pressure changes by +0.33 and −0.34 GPa, which is a bulk modulus of 16.6 GPa. Each 1% of volume changes a by 0.22%, b by 0.12% and c by 0.74%, and the angles too.", "The r²SCAN+rVV10 gap changes by +37 meV when squeezed and by −22 meV when stretched. Those make no single slope. The squeezed side alone gives a dE/d ln V of −1.83 eV and the stretched side −1.08, and neither counts as a result.", "The least direct gap changes by +10 meV when squeezed and by +2 meV when stretched. Those make no single slope. The squeezed side alone gives a dE/d ln V of −0.50 eV and the stretched side 0.09, and neither counts as a result."]}, "run_times": {"this_property": ["r²SCAN+rVV10 relaxation in a fixed cell, 11 runs (42 atoms, 120 k-points): from 27 s (1 step) to 85 s (7 steps) on 16 vCPUs (AMD EPYC), summing to 11 min.", "r²SCAN+rVV10 single point with band energies, 3 runs (42 atoms, 30 k-points): from 14 s (bands at 54 k-points) to 17 s (bands at 53 k-points) on 16 vCPUs (AMD EPYC), summing to 45 s.", "Together these used 3.1 vCPU-hours."]}}